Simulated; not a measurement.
{"formula": "Sr2AuIn3", "space_group": "Fmmm", "property": "electric field gradients and quadrupole couplings", "method": {"name": "r²SCAN", "program": "dft", "known_error": "These runs use's own PAW data, which differ from the ground state's."}, "notes": ["The gradients are for atoms at rest. Vzz is the tensor's principal value of largest size. A coupling is the size of eQVzz/h, for the isotope's tabulated quadrupole moment Q (Stone, IAEA, INDC(NDS)-0833, 2021). A site's number counts its element's sites in the structure's order.", "Spin–orbit coupling is left out, which can move the gradients at and beside Au and In. In our tests it moved some heavy elements' by next to nothing, and Bi's in Bi₂Se₃ by over half."], "caution": "Some of these results are doubtful; see the notes after them.", "values": {"sites": {"Sr1": {"Vzz_1e21_V_per_m2": -0.65, "asymmetry": 0.74, "isotope": "87Sr", "quadrupole_coupling_size_MHz": 4.79, "highest_NQR_line_MHz": 0.762}, "Sr2": {"Vzz_1e21_V_per_m2": null}, "Au": {"Vzz_1e21_V_per_m2": 34.0, "asymmetry": 0.04, "Vzz_axis": "along a", "isotope": "197Au", "quadrupole_coupling_size_MHz": 450, "highest_NQR_line_MHz": 225}, "In1": {"Vzz_1e21_V_per_m2": 21.4, "asymmetry": 0.28, "isotope": "115In", "quadrupole_coupling_size_MHz": 399, "highest_NQR_line_MHz": 66.0}, "In2": {"Vzz_1e21_V_per_m2": 15.8, "asymmetry": 0.35, "isotope": "115In", "quadrupole_coupling_size_MHz": 295, "highest_NQR_line_MHz": 48.7}}}, "structure": {"cell": {"a": 8.025, "b": 9.947, "c": 17.209}, "sites": [["Sr", "8f", 0.25, 0.25, 0.25], ["Sr", "8g", 0.2439, 0, 0], ["Au", "8i", 0, 0, 0.1673], ["In", "8i", 0, 0, 0.3295], ["In", "16m", 0, 0.2449, 0.0856]], "relaxed_in": "r²SCAN", "starting_structure": "a calculated one from the Alexandria database"}, "ground_state": {"method": "r²SCAN", "program": "dft", "energy_above_hull_meV_per_atom": 52, "magnetic_order": "none"}, "notes_on_the_results": {"notes": ["In 10²¹ V/m², Vzz comes out as −0.94 (asymmetry 0.76) at Sr2. That isn't given as a value, since it changes much with the k-points.", "By Löwdin's projections in the DFT code, Au's d orbitals hold 9.65 electrons, and dxy + dx²−y² − (dxz + dyz)/2 − dz² is −0.06, with z along the axis of Vzz. These counts move charge from anions to cations, so they compare only between sites with like neighbours, and to about 0.03 electron. A positive imbalance makes Vzz more positive, but uneven p orbitals, which aren't counted, often outweigh it.", "The gradient at Au is less sure than the known error says. Those of linear gold(I) were 11 to 38% too small, and those of square-planar gold(III) up to 1.9 mm/s off, most of all where the measured one is near zero.", "At Sr1, In1 and In2, a coarser mesh of k-points may change the gradient by up to a quarter, or by 0.04 × 10²¹ V/m² where it is small.", "The remaining notes are on the crystal's structure and ground state.", "Another structure of this formula, one from Alexandria in space group Cm, lies 32 meV per atom below the crystal."]}, "run_times": {"this_property": ["r²SCAN single point with electric field gradients (12 atoms, 600 k-points): 60 s on 4 vCPUs (Intel Xeon).", "r²SCAN single point with electric field gradients on a coarser k-mesh as a check (12 atoms, 252 k-points): 72 s on 4 vCPUs (Intel Xeon).", "r²SCAN single point (12 atoms, 252 k-points): 9 s on 16 vCPUs (AMD EPYC).", "Together these used 11 vCPU-minutes."]}}